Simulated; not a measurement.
{"formula": "AgTaF6", "space_group": "P4_2/mcm", "property": "electronic permittivity and Born charges", "method": {"name": "HSE06 perturbation theory, with the ions held, on the structure from r²SCAN", "program": "dft", "known_error": "In our tests of HSE06 on 19 crystals without moments, the electronic permittivity was typically 2% from the measured one, and at worst 35% too low."}, "notes": ["The indices and the reflectance, at normal incidence, hold well below the gap and above the vibrations, and the polarisability is by Clausius and Mossotti's relation. A single permittivity is a mean over directions, and the single index and the reflectance follow from the mean electronic permittivity. The principal indices are listed lowest first, and the birefringence is their spread.", "Tensors have x along a and y in the plane of a and b, and a Born tensor is that of the atom at its site's listed position, with a row for each direction of the field. An element's sites are numbered in the structure's order.", "The values leave out spin–orbit coupling.", "The remaining notes are on the crystal's structure and ground state.", "r²SCAN puts Cu's and Ag's filled d levels too high, so such a compound's gap is typically 1 to 2 eV too narrow, and can close.", "With spin–orbit coupling a gap in r²SCAN is usually too narrow, so it needn't be nearer the real one than the gap without."], "caution": "Some of these results are doubtful; see the notes after them.", "structure": {"cell": {"a": 5.007, "c": 9.383}, "sites": [["Ag", "2b", 0, 0, 0.25], ["Ta", "2c", 0.5, 0.5, 0], ["F", "4i", 0.2303, 0.2303, 0], ["F", "8o", 0.308, 0.308, 0.3575]], "relaxed_in": "r²SCAN", "starting_structure": "a measured one from the Crystallography Open Database"}, "values": {"electronic_permittivity": 2.34, "refractive_index": 1.53, "principal_refractive_indices": [1.526, 1.53, 1.53], "birefringence": 0.004, "reflectance_below_the_gap": 0.044, "electronic_polarisability_Å3_per_formula_unit": 8.65, "electronic_permittivity_tensor": [[2.34, 0, 0], [0, 2.34, 0], [0, 0, 2.33]], "born_charges_e": [{"site": "Ag", "mean": 1.47, "tensor": [[1.5, 0, 0], [0, 1.5, 0], [0, 0, 1.43]]}, {"site": "Ta", "mean": 5.45, "tensor": [[5.43, -0.14, 0], [-0.14, 5.43, 0], [0, 0, 5.49]]}, {"site": "F1", "mean": -1.13, "tensor": [[-1.32, -0.7, 0], [-0.7, -1.32, 0], [0, 0, -0.74]]}, {"site": "F2", "mean": -1.17, "tensor": [[-1.07, -0.51, -0.58], [-0.51, -1.07, -0.58], [-0.59, -0.59, -1.36]]}]}, "ground_state": {"method": "r²SCAN", "program": "dft", "energy_above_hull_meV_per_atom": 0, "magnetic_order": "none"}, "notes_on_the_results": {"notes": ["The structure's stability wasn't tested in HSE06. In r²SCAN a vibration at Γ is imaginary, at 32i cm⁻¹."]}, "run_times": {"this_property": ["HSE06 single point (16 atoms, 18 k-points): 20 s on 16 vCPUs (AMD EPYC).", "HSE06 DFPT permittivity and Born charges with their ground state (16 atoms, 18 k-points): 2.5 min on 16 vCPUs (AMD EPYC).", "Together these used 46 vCPU-minutes."]}}